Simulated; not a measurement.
{"formula": "HfTiSbP", "space_group": "P6_3mc", "property": "orbital make-up of the electronic states", "method": {"name": "r²SCAN, with Löwdin's projections of the states", "program": "our DFT code", "known_error": "In our tests on 61 crystals, our DFT code and VASP agreed within 0.05 eV on a centre and 1 point on a share nine times in ten, but another choice of orbitals often changes a share by 10 to 60% of itself, and typically moves a centre by 0.1 eV, or by 0.3 for an early metal's d and 0.7 for a metal's p."}, "notes": ["Our DFT code projects the states on free atoms' orbitals, made orthogonal by Löwdin's method, and our own script averages over energy, so counts and shares are approximate.", "A shell's centre is the mean energy of the middle 80% of its filled states, over all its element's atoms, and its marks are the means around their 10% and 90% points. Its count includes its share of the bonds, so a formally empty shell has one too.", "Energies are from the Fermi level, and states are counted down to −17 eV. A shell may have gaps between its marks, so its centre is a mean and needn't be a level. Weight in a distant band can pull a mark far out, and the centre too.", "Densities of states are of both spins, and are converged to about 5%, except beside narrow peaks and in dips. Those at the Fermi level are averaged over about 0.1 eV, so beside a steep edge they take in its tail.", "The rest of the states lies in shells that aren't named, such as most elements' outer s, or in no orbital, as between the atoms. Most metals' empty p shells aren't projected on, so their neighbours' counts and shares take in part of that weight.", "These states are calculated without spin–orbit coupling, which would split Hf 5d and Sb 5p."], "structure": {"cell": {"a": 3.725, "c": 12.836}, "sites": [["Hf", "2b", "1/3", "2/3", 0], ["Ti", "2b", "1/3", "2/3", 0.2968], ["Sb", "2b", "1/3", "2/3", 0.6547], ["P", "2a", 0, 0, 0.3917]], "relaxed_in": "r²SCAN", "starting_structure": "a calculated one from the Open Quantum Materials Database"}, "values": {"filled_shells": {"Hf 5d": {"electrons_per_atom": 3.2, "centre_eV": -3.09, "lower_mark_eV": null, "upper_mark_eV": -0.5}, "Ti 3d": {"electrons_per_atom": 3.0, "centre_eV": -2.22, "lower_mark_eV": -5.9, "upper_mark_eV": -0.4}, "Sb 5s": {"electrons_per_atom": 1.5, "centre_eV": -9.81, "lower_mark_eV": -10.8, "upper_mark_eV": -7.2}, "Sb 5p": {"electrons_per_atom": 3.6, "centre_eV": -3.07, "lower_mark_eV": -5.4, "upper_mark_eV": -1.1}, "P 3p": {"electrons_per_atom": 3.8, "centre_eV": -4.25, "lower_mark_eV": -5.8, "upper_mark_eV": -2.8}}, "states_at_the_fermi_level_per_eV_per_atom": 0.26, "mean_states_per_eV_per_atom_in_ranges_from_the_fermi_level": {"−1.5 to 0 eV": 0.49, "−0.3 to 0 eV": 0.33, "0 to 0.3 eV": 0.25, "0 to 1.5 eV": 0.67}, "shares_at_the_fermi_level_percent": {"Ti 3d": 56, "Hf 5d": 33, "Sb 5p": 4, "P 3p": 2, "Sb 5s": 1, "the rest": 5}, "states_at_the_fermi_level_per_eV_per_atom_of_its_element": {"Hf 5d": 0.34, "Ti 3d": 0.58, "Sb 5s": 0.007, "Sb 5p": 0.043, "P 3p": 0.023}}, "ground_state": {"method": "r²SCAN", "program": "our DFT code", "energy_above_hull_meV_per_atom": 2, "magnetic_order": "none"}, "notes_on_the_results": {"notes": ["Part of Hf 5d lies far down, among the s bands, which pull its lower mark down to −8.5 eV, so that isn't given as a value.", "Within 1.5 eV of the Fermi level the density of states, per eV and atom and averaged over about 0.1 eV, is highest (1.50) at +1.45 eV. Within 1.5 eV of the Fermi level it is lowest (0.24) at +0.05 eV."]}, "run_times": {"this_property": ["Our DFT code, r²SCAN single point with density of states (8 atoms, 363 k-points, 2,000-point k-mesh for the density of states): 56 s on 4 vCPUs (AMD EPYC)."]}}